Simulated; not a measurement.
{"series": "Responses to fields and strains: GaN with 12 X on cation sites, in a cell of 48 formula units, stress-free", "what_changes": "the element X", "about": "These values are gathered from the members' own records, and the series may have further members that aren't given here. A pair of members is compared in the methods that have both. The methods disagree on it if two put it in opposite orders, each by more than any stated margin, and it's otherwise too close to tell if one is within that margin. Signs are counted likewise. A percentage is null where the mean size is within the margin. Agreement between methods doesn't show that they're right.", "quantities": [{"quantity": "the wurtzite phase's static permittivity along c", "methods_and_checks": ["DFT, for one domain at 0 K, from structures that the learned potential PET-MAD proposed. Each functional has its own relaxations. Against measurements, the static permittivity of stress-free cells in r²SCAN+rVV10 had errors of +0 to +1% (2 values) in GaN."], "members": [{"member": "Sc", "r²SCAN+rVV10": 12.5, "r²SCAN": 12.57, "PBEsol": 13.21, "LDA": 12.82, "HSE06": 12.13}, {"member": "B", "r²SCAN+rVV10": 12.12, "r²SCAN": 12.25, "PBEsol": 12.6, "LDA": 12.17, "HSE06": 11.63}, {"member": "Y", "r²SCAN+rVV10": 13.75, "r²SCAN": 13.86, "PBEsol": 14.54, "LDA": 14.09, "HSE06": 13.42}, {"member": "Gd", "r²SCAN+rVV10": 13.76, "r²SCAN": 13.87, "PBEsol": 14.53, "LDA": 14.09, "HSE06": 13.43}, {"member": "La", "r²SCAN+rVV10": 17.19, "r²SCAN": 17.23, "PBEsol": 18.32, "LDA": 17.95, "HSE06": 16.2}, {"member": "Lu", "r²SCAN+rVV10": 12.32, "r²SCAN": 12.4, "PBEsol": 13.0, "LDA": 12.55, "HSE06": 12.13}, {"member": "In", "r²SCAN+rVV10": 11.53, "r²SCAN": 11.64, "PBEsol": 12.38, "LDA": 11.78, "HSE06": 11.08}, {"member": "Er", "r²SCAN+rVV10": 12.97, "r²SCAN": 13.05, "PBEsol": 13.68, "LDA": 13.24, "HSE06": 12.71}, {"member": "Nd", "r²SCAN+rVV10": 14.82, "r²SCAN": 14.95, "PBEsol": 15.69, "LDA": 15.16, "HSE06": 14.35}, {"member": "Dy", "r²SCAN+rVV10": 13.36, "r²SCAN": 13.46, "PBEsol": 14.1, "LDA": 13.65, "HSE06": 13.07}, {"member": "Yb", "r²SCAN+rVV10": 12.63, "r²SCAN": 12.7, "PBEsol": 13.28, "LDA": 12.85, "HSE06": 12.35}, {"member": "Sb", "note": "Its own record lists a doubt. In PBEsol and LDA the wurtzite phase's gap is under 0.6 eV, where a functional's error in the gap can weigh heavily on the responses.", "r²SCAN+rVV10": 18.76, "r²SCAN": 18.38, "PBEsol": 21.13, "LDA": 20.25, "HSE06": 17.27}, {"member": "Cr", "note": "No value in r²SCAN+rVV10. Its gap is under 0.3 eV, so no response was calculated. Its own record lists a doubt. In the wurtzite phase the DFT code warned of changed_orbitals.", "HSE06": 12.13}, {"member": "Fe", "note": "Its own record lists a doubt. In r²SCAN+rVV10 and r²SCAN the wurtzite phase's gap is under 0.6 eV, where a functional's error in the gap can weigh heavily on the responses. The wurtzite phase's atoms moved further after its cell was relaxed, which leaves a stress of 0.7 GPa in PBEsol. In the wurtzite phase the DFT code warned of changed_order and changed_spin.", "r²SCAN+rVV10": 12.34, "r²SCAN": 12.44, "HSE06": 11.61}], "agreement": {"margin": 0.05, "all methods": {"on_each_member's_sign": {"agree": 13, "disagree": 0}, "on_each_pair's_order": {"agree": 73, "disagree": 0, "too_close_to_tell": 5}}, "r²SCAN+rVV10 against HSE06": {"on_each_member's_sign": {"agree": 13, "disagree": 0}, "on_each_pair's_order": {"agree": 74, "disagree": 0, "too_close_to_tell": 4}, "mean_difference": 0.513, "mean_absolute_difference_as_percent_of_the_mean_size": 3.9, "mean_absolute_difference_in_changes_between_members_as_percent_of_their_mean_size": 18.2}, "r²SCAN against HSE06": {"on_each_member's_sign": {"agree": 13, "disagree": 0}, "on_each_pair's_order": {"agree": 74, "disagree": 0, "too_close_to_tell": 4}, "mean_difference": 0.571, "mean_absolute_difference_as_percent_of_the_mean_size": 4.3, "mean_absolute_difference_in_changes_between_members_as_percent_of_their_mean_size": 14.8}, "PBEsol against HSE06": {"on_each_member's_sign": {"agree": 12, "disagree": 0}, "on_each_pair's_order": {"agree": 64, "disagree": 0, "too_close_to_tell": 2}, "mean_difference": 1.39, "mean_absolute_difference_as_percent_of_the_mean_size": 10.4, "mean_absolute_difference_in_changes_between_members_as_percent_of_their_mean_size": 35.7}, "LDA against HSE06": {"on_each_member's_sign": {"agree": 12, "disagree": 0}, "on_each_pair's_order": {"agree": 63, "disagree": 0, "too_close_to_tell": 3}, "mean_difference": 0.902, "mean_absolute_difference_as_percent_of_the_mean_size": 6.8, "mean_absolute_difference_in_changes_between_members_as_percent_of_their_mean_size": 31.5}}}, {"quantity": "the wurtzite phase's e33, in C/m²", "methods_and_checks": ["DFT, for one domain at 0 K, from structures that the learned potential PET-MAD proposed. Each functional has its own relaxations. This quantity wasn't checked against measurements in GaN."], "members": [{"member": "Sc", "r²SCAN+rVV10": 1.52, "r²SCAN": 1.43, "PBEsol": 1.48, "LDA": 1.58, "HSE06": 1.45}, {"member": "B", "r²SCAN+rVV10": -0.01, "r²SCAN": -0.1, "PBEsol": 0.07, "LDA": 0.07, "HSE06": 0.14}, {"member": "Y", "r²SCAN+rVV10": 1.66, "r²SCAN": 1.59, "PBEsol": 1.68, "LDA": 1.76, "HSE06": 1.63}, {"member": "Gd", "r²SCAN+rVV10": 1.43, "r²SCAN": 1.36, "PBEsol": 1.45, "LDA": 1.53, "HSE06": 1.4}, {"member": "La", "r²SCAN+rVV10": 1.03, "r²SCAN": 0.94, "PBEsol": 1.1, "LDA": 1.18, "HSE06": 0.97}, {"member": "Lu", "r²SCAN+rVV10": 1.53, "r²SCAN": 1.45, "PBEsol": 1.48, "LDA": 1.55, "HSE06": 1.5}, {"member": "In", "r²SCAN+rVV10": 0.95, "r²SCAN": 0.88, "PBEsol": 0.89, "LDA": 0.95, "HSE06": 0.9}, {"member": "Er", "r²SCAN+rVV10": 1.58, "r²SCAN": 1.5, "PBEsol": 1.56, "LDA": 1.64, "HSE06": 1.53}, {"member": "Nd", "r²SCAN+rVV10": 1.15, "r²SCAN": 1.09, "PBEsol": 1.25, "LDA": 1.3, "HSE06": 1.18}, {"member": "Dy", "r²SCAN+rVV10": 1.52, "r²SCAN": 1.44, "PBEsol": 1.53, "LDA": 1.61, "HSE06": 1.48}, {"member": "Yb", "r²SCAN+rVV10": 1.6, "r²SCAN": 1.52, "PBEsol": 1.56, "LDA": 1.64, "HSE06": 1.55}, {"member": "Sb", "note": "Its own record lists a doubt. In PBEsol and LDA the wurtzite phase's gap is under 0.6 eV, where a functional's error in the gap can weigh heavily on the responses.", "r²SCAN+rVV10": -0.31, "r²SCAN": -0.31, "PBEsol": -0.45, "LDA": -0.36, "HSE06": -0.22}, {"member": "Cr", "note": "No value in r²SCAN+rVV10. Its gap is under 0.3 eV, so no response was calculated. Its own record lists a doubt. In the wurtzite phase the DFT code warned of changed_orbitals.", "HSE06": 1.16}, {"member": "Fe", "note": "Its own record lists a doubt. In r²SCAN+rVV10 and r²SCAN the wurtzite phase's gap is under 0.6 eV, where a functional's error in the gap can weigh heavily on the responses. The wurtzite phase's atoms moved further after its cell was relaxed, which leaves a stress of 0.7 GPa in PBEsol. In the wurtzite phase the DFT code warned of changed_order and changed_spin.", "r²SCAN+rVV10": 0.81, "r²SCAN": 0.75, "HSE06": 0.78}], "agreement": {"margin": 0.015, "all methods": {"on_each_member's_sign": {"agree": 12, "disagree": 1}, "on_each_pair's_order": {"agree": 74, "disagree": 2, "too_close_to_tell": 2}}, "r²SCAN+rVV10 against HSE06": {"on_each_member's_sign": {"agree": 12, "disagree": 0, "too_close_to_tell": 1}, "on_each_pair's_order": {"agree": 75, "disagree": 0, "too_close_to_tell": 3}, "mean_difference": 0.0131, "mean_absolute_difference_as_percent_of_the_mean_size": 4.8, "mean_absolute_difference_in_changes_between_members_as_percent_of_their_mean_size": 10.3}, "r²SCAN against HSE06": {"on_each_member's_sign": {"agree": 12, "disagree": 1}, "on_each_pair's_order": {"agree": 76, "disagree": 0, "too_close_to_tell": 2}, "mean_difference": -0.0577, "mean_absolute_difference_as_percent_of_the_mean_size": 5.1, "mean_absolute_difference_in_changes_between_members_as_percent_of_their_mean_size": 8.3}, "PBEsol against HSE06": {"on_each_member's_sign": {"agree": 12, "disagree": 0}, "on_each_pair's_order": {"agree": 63, "disagree": 1, "too_close_to_tell": 2}, "mean_difference": 0.0075, "mean_absolute_difference_as_percent_of_the_mean_size": 5.4, "mean_absolute_difference_in_changes_between_members_as_percent_of_their_mean_size": 14.9}, "LDA against HSE06": {"on_each_member's_sign": {"agree": 12, "disagree": 0}, "on_each_pair's_order": {"agree": 63, "disagree": 2, "too_close_to_tell": 1}, "mean_difference": 0.0783, "mean_absolute_difference_as_percent_of_the_mean_size": 9.7, "mean_absolute_difference_in_changes_between_members_as_percent_of_their_mean_size": 16.4}}}, {"quantity": "the wurtzite phase's d33 with its plane clamped, in pm/V", "methods_and_checks": ["DFT, for one domain at 0 K, from structures that the learned potential PET-MAD proposed. Each functional has its own relaxations. This quantity wasn't checked against measurements in GaN."], "members": [{"member": "Sc", "r²SCAN+rVV10": 5.64, "r²SCAN": 5.3, "PBEsol": 5.78, "LDA": 5.87, "HSE06": 5.33}, {"member": "B", "r²SCAN+rVV10": -0.02, "r²SCAN": -0.26, "PBEsol": 0.18, "LDA": 0.16, "HSE06": 0.34}, {"member": "Y", "r²SCAN+rVV10": 6.67, "r²SCAN": 6.43, "PBEsol": 7.21, "LDA": 7.14, "HSE06": 6.57}, {"member": "Gd", "r²SCAN+rVV10": 5.58, "r²SCAN": 5.35, "PBEsol": 6.06, "LDA": 6.01, "HSE06": 5.5}, {"member": "La", "r²SCAN+rVV10": 4.17, "r²SCAN": 3.83, "PBEsol": 4.78, "LDA": 4.81, "HSE06": 3.87}, {"member": "Lu", "r²SCAN+rVV10": 5.89, "r²SCAN": 5.6, "PBEsol": 6.04, "LDA": 5.95, "HSE06": 5.82}, {"member": "In", "r²SCAN+rVV10": 2.77, "r²SCAN": 2.6, "PBEsol": 2.72, "LDA": 2.72, "HSE06": 2.61}, {"member": "Er", "r²SCAN+rVV10": 6.22, "r²SCAN": 5.93, "PBEsol": 6.54, "LDA": 6.48, "HSE06": 6.05}, {"member": "Nd", "r²SCAN+rVV10": 4.44, "r²SCAN": 4.26, "PBEsol": 5.21, "LDA": 5.06, "HSE06": 4.6}, {"member": "Dy", "r²SCAN+rVV10": 5.98, "r²SCAN": 5.72, "PBEsol": 6.41, "LDA": 6.34, "HSE06": 5.86}, {"member": "Yb", "r²SCAN+rVV10": 6.31, "r²SCAN": 6.0, "PBEsol": 6.5, "LDA": 6.44, "HSE06": 6.1}, {"member": "Sb", "note": "Its own record lists a doubt. In PBEsol and LDA the wurtzite phase's gap is under 0.6 eV, where a functional's error in the gap can weigh heavily on the responses.", "r²SCAN+rVV10": -1.08, "r²SCAN": -1.11, "PBEsol": -1.75, "LDA": -1.3, "HSE06": -0.76}, {"member": "Cr", "note": "No value in r²SCAN+rVV10. Its gap is under 0.3 eV, so no response was calculated. Its own record lists a doubt. The wurtzite phase's softest strain has a modulus of 1 GPa in HSE06, so the constants d that involve it are uncertain. In the wurtzite phase the DFT code warned of changed_orbitals.", "HSE06": 3.85}, {"member": "Fe", "note": "Its own record lists a doubt. In r²SCAN+rVV10 and r²SCAN the wurtzite phase's gap is under 0.6 eV, where a functional's error in the gap can weigh heavily on the responses. The wurtzite phase's atoms moved further after its cell was relaxed, which leaves a stress of 0.7 GPa in PBEsol. In the wurtzite phase the DFT code warned of changed_order and changed_spin.", "r²SCAN+rVV10": 2.27, "r²SCAN": 2.12, "HSE06": 2.21}], "agreement": {"margin": 0.05, "all methods": {"on_each_member's_sign": {"agree": 12, "disagree": 1}, "on_each_pair's_order": {"agree": 74, "disagree": 2, "too_close_to_tell": 2}}, "r²SCAN+rVV10 against HSE06": {"on_each_member's_sign": {"agree": 12, "disagree": 0, "too_close_to_tell": 1}, "on_each_pair's_order": {"agree": 75, "disagree": 1, "too_close_to_tell": 2}, "mean_difference": 0.0569, "mean_absolute_difference_as_percent_of_the_mean_size": 4.4, "mean_absolute_difference_in_changes_between_members_as_percent_of_their_mean_size": 8.9}, "r²SCAN against HSE06": {"on_each_member's_sign": {"agree": 12, "disagree": 1}, "on_each_pair's_order": {"agree": 75, "disagree": 0, "too_close_to_tell": 3}, "mean_difference": -0.179, "mean_absolute_difference_as_percent_of_the_mean_size": 4.2, "mean_absolute_difference_in_changes_between_members_as_percent_of_their_mean_size": 6.7}, "PBEsol against HSE06": {"on_each_member's_sign": {"agree": 12, "disagree": 0}, "on_each_pair's_order": {"agree": 63, "disagree": 0, "too_close_to_tell": 3}, "mean_difference": 0.316, "mean_absolute_difference_as_percent_of_the_mean_size": 11.4, "mean_absolute_difference_in_changes_between_members_as_percent_of_their_mean_size": 19.8}, "LDA against HSE06": {"on_each_member's_sign": {"agree": 12, "disagree": 0}, "on_each_pair's_order": {"agree": 63, "disagree": 1, "too_close_to_tell": 2}, "mean_difference": 0.316, "mean_absolute_difference_as_percent_of_the_mean_size": 9.8, "mean_absolute_difference_in_changes_between_members_as_percent_of_their_mean_size": 16.7}}}, {"quantity": "the wurtzite phase's thickness coupling kt², in %", "methods_and_checks": ["DFT, for one domain at 0 K, from structures that the learned potential PET-MAD proposed. Each functional has its own relaxations. This quantity wasn't checked against measurements in GaN."], "members": [{"member": "Sc", "r²SCAN+rVV10": 7.2, "r²SCAN": 6.4, "PBEsol": 6.8, "LDA": 7.5, "HSE06": 6.7}, {"member": "B", "r²SCAN+rVV10": 0.0, "r²SCAN": 0.0, "PBEsol": 0.0, "LDA": 0.0, "HSE06": 0.0}, {"member": "Y", "r²SCAN+rVV10": 8.3, "r²SCAN": 7.7, "PBEsol": 8.6, "LDA": 9.2, "HSE06": 8.3}, {"member": "Gd", "r²SCAN+rVV10": 6.1, "r²SCAN": 5.6, "PBEsol": 6.4, "LDA": 6.9, "HSE06": 6.1}, {"member": "La", "r²SCAN+rVV10": 2.7, "r²SCAN": 2.3, "PBEsol": 3.2, "LDA": 3.4, "HSE06": 2.5}, {"member": "Lu", "r²SCAN+rVV10": 7.6, "r²SCAN": 6.9, "PBEsol": 7.2, "LDA": 7.7, "HSE06": 7.5}, {"member": "In", "r²SCAN+rVV10": 2.5, "r²SCAN": 2.2, "PBEsol": 2.2, "LDA": 2.4, "HSE06": 2.3}, {"member": "Er", "r²SCAN+rVV10": 7.9, "r²SCAN": 7.1, "PBEsol": 7.8, "LDA": 8.3, "HSE06": 7.6}, {"member": "Nd", "r²SCAN+rVV10": 3.7, "r²SCAN": 3.4, "PBEsol": 4.5, "LDA": 4.7, "HSE06": 4.1}, {"member": "Dy", "r²SCAN+rVV10": 7.1, "r²SCAN": 6.5, "PBEsol": 7.3, "LDA": 7.8, "HSE06": 7.0}, {"member": "Yb", "r²SCAN+rVV10": 8.3, "r²SCAN": 7.5, "PBEsol": 7.9, "LDA": 8.5, "HSE06": 8.0}, {"member": "Sb", "note": "Its own record lists a doubt. In PBEsol and LDA the wurtzite phase's gap is under 0.6 eV, where a functional's error in the gap can weigh heavily on the responses.", "r²SCAN+rVV10": 0.2, "r²SCAN": 0.2, "PBEsol": 0.4, "LDA": 0.3, "HSE06": 0.1}, {"member": "Cr", "note": "No value in r²SCAN+rVV10. Its gap is under 0.3 eV, so no response was calculated. Its own record lists a doubt. In the wurtzite phase the DFT code warned of changed_orbitals.", "HSE06": 4.0}, {"member": "Fe", "note": "Its own record lists a doubt. In r²SCAN+rVV10 and r²SCAN the wurtzite phase's gap is under 0.6 eV, where a functional's error in the gap can weigh heavily on the responses. The wurtzite phase's atoms moved further after its cell was relaxed, which leaves a stress of 0.7 GPa in PBEsol. In the wurtzite phase the DFT code warned of changed_order and changed_spin.", "r²SCAN+rVV10": 1.6, "r²SCAN": 1.4, "HSE06": 1.7}], "agreement": {"margin": 0.15, "all methods": {"on_each_member's_sign": {"agree": 11, "disagree": 0, "too_close_to_tell": 2}, "on_each_pair's_order": {"agree": 71, "disagree": 0, "too_close_to_tell": 7}}, "r²SCAN+rVV10 against HSE06": {"on_each_member's_sign": {"agree": 11, "disagree": 0, "too_close_to_tell": 2}, "on_each_pair's_order": {"agree": 74, "disagree": 0, "too_close_to_tell": 4}, "mean_difference": 0.1, "mean_absolute_difference_as_percent_of_the_mean_size": 3.7, "mean_absolute_difference_in_changes_between_members_as_percent_of_their_mean_size": 6.9}, "r²SCAN against HSE06": {"on_each_member's_sign": {"agree": 11, "disagree": 0, "too_close_to_tell": 2}, "on_each_pair's_order": {"agree": 74, "disagree": 0, "too_close_to_tell": 4}, "mean_difference": -0.362, "mean_absolute_difference_as_percent_of_the_mean_size": 7.9, "mean_absolute_difference_in_changes_between_members_as_percent_of_their_mean_size": 8.1}, "PBEsol against HSE06": {"on_each_member's_sign": {"agree": 10, "disagree": 0, "too_close_to_tell": 2}, "on_each_pair's_order": {"agree": 62, "disagree": 0, "too_close_to_tell": 4}, "mean_difference": 0.175, "mean_absolute_difference_as_percent_of_the_mean_size": 5.1, "mean_absolute_difference_in_changes_between_members_as_percent_of_their_mean_size": 8.8}, "LDA against HSE06": {"on_each_member's_sign": {"agree": 10, "disagree": 0, "too_close_to_tell": 2}, "on_each_pair's_order": {"agree": 63, "disagree": 0, "too_close_to_tell": 3}, "mean_difference": 0.542, "mean_absolute_difference_as_percent_of_the_mean_size": 10.8, "mean_absolute_difference_in_changes_between_members_as_percent_of_their_mean_size": 10.8}}}, {"quantity": "the wurtzite phase's C33, in GPa", "methods_and_checks": ["DFT, for one domain at 0 K, from structures that the learned potential PET-MAD proposed. Each functional has its own relaxations. Against measurements, the stiffness of stress-free cells in r²SCAN+rVV10 had errors of −2 to +5% (5 values) in GaN."], "members": [{"member": "Sc", "r²SCAN+rVV10": 269.0, "r²SCAN": 270.0, "PBEsol": 256.0, "LDA": 269.0, "HSE06": 273.0}, {"member": "B", "r²SCAN+rVV10": 419.0, "r²SCAN": 409.0, "PBEsol": 406.0, "LDA": 432.0, "HSE06": 425.0}, {"member": "Y", "r²SCAN+rVV10": 248.0, "r²SCAN": 247.0, "PBEsol": 233.0, "LDA": 247.0, "HSE06": 248.0}, {"member": "Gd", "r²SCAN+rVV10": 256.0, "r²SCAN": 253.0, "PBEsol": 239.0, "LDA": 255.0, "HSE06": 254.0}, {"member": "La", "r²SCAN+rVV10": 246.0, "r²SCAN": 244.0, "PBEsol": 231.0, "LDA": 245.0, "HSE06": 250.0}, {"member": "Lu", "r²SCAN+rVV10": 260.0, "r²SCAN": 259.0, "PBEsol": 246.0, "LDA": 261.0, "HSE06": 258.0}, {"member": "In", "r²SCAN+rVV10": 344.0, "r²SCAN": 339.0, "PBEsol": 327.0, "LDA": 351.0, "HSE06": 345.0}, {"member": "Er", "r²SCAN+rVV10": 254.0, "r²SCAN": 252.0, "PBEsol": 239.0, "LDA": 253.0, "HSE06": 253.0}, {"member": "Nd", "r²SCAN+rVV10": 258.0, "r²SCAN": 255.0, "PBEsol": 240.0, "LDA": 257.0, "HSE06": 256.0}, {"member": "Dy", "r²SCAN+rVV10": 254.0, "r²SCAN": 252.0, "PBEsol": 238.0, "LDA": 253.0, "HSE06": 253.0}, {"member": "Yb", "r²SCAN+rVV10": 255.0, "r²SCAN": 253.0, "PBEsol": 241.0, "LDA": 255.0, "HSE06": 254.0}, {"member": "Sb", "note": "Its own record lists a doubt. In PBEsol and LDA the wurtzite phase's gap is under 0.6 eV, where a functional's error in the gap can weigh heavily on the responses.", "r²SCAN+rVV10": 283.0, "r²SCAN": 279.0, "PBEsol": 260.0, "LDA": 280.0, "HSE06": 287.0}, {"member": "Cr", "note": "No value in r²SCAN+rVV10. Its gap is under 0.3 eV, so no response was calculated. Its own record lists a doubt. In the wurtzite phase the DFT code warned of changed_orbitals.", "HSE06": 301.0}, {"member": "Fe", "note": "Its own record lists a doubt. In r²SCAN+rVV10 and r²SCAN the wurtzite phase's gap is under 0.6 eV, where a functional's error in the gap can weigh heavily on the responses. The wurtzite phase's atoms moved further after its cell was relaxed, which leaves a stress of 0.7 GPa in PBEsol. In the wurtzite phase the DFT code warned of changed_order and changed_spin.", "r²SCAN+rVV10": 355.0, "r²SCAN": 351.0, "HSE06": 356.0}], "agreement": {"margin": 1.5, "all methods": {"on_each_member's_sign": {"agree": 13, "disagree": 0}, "on_each_pair's_order": {"agree": 68, "disagree": 1, "too_close_to_tell": 9}}, "r²SCAN+rVV10 against HSE06": {"on_each_member's_sign": {"agree": 13, "disagree": 0}, "on_each_pair's_order": {"agree": 71, "disagree": 1, "too_close_to_tell": 6}, "mean_difference": -0.846, "mean_absolute_difference_as_percent_of_the_mean_size": 0.8, "mean_absolute_difference_in_changes_between_members_as_percent_of_their_mean_size": 5.8}, "r²SCAN against HSE06": {"on_each_member's_sign": {"agree": 13, "disagree": 0}, "on_each_pair's_order": {"agree": 71, "disagree": 1, "too_close_to_tell": 6}, "mean_difference": -3.77, "mean_absolute_difference_as_percent_of_the_mean_size": 1.4, "mean_absolute_difference_in_changes_between_members_as_percent_of_their_mean_size": 8.7}, "PBEsol against HSE06": {"on_each_member's_sign": {"agree": 12, "disagree": 0}, "on_each_pair's_order": {"agree": 56, "disagree": 1, "too_close_to_tell": 9}, "mean_difference": -16.7, "mean_absolute_difference_as_percent_of_the_mean_size": 6.0, "mean_absolute_difference_in_changes_between_members_as_percent_of_their_mean_size": 8.8}, "LDA against HSE06": {"on_each_member's_sign": {"agree": 12, "disagree": 0}, "on_each_pair's_order": {"agree": 59, "disagree": 1, "too_close_to_tell": 6}, "mean_difference": 0.167, "mean_absolute_difference_as_percent_of_the_mean_size": 1.1, "mean_absolute_difference_in_changes_between_members_as_percent_of_their_mean_size": 10.0}}}]}